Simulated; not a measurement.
{"formula": "NiPd6Au", "space_group": "P4/mmm", "property": "magnetic moments under pressure", "method": {"name": "r²SCAN, from cells of slightly less and more volume with the shape and atoms relaxed, at 0 K", "program": "dft", "known_error": "In our tests of r²SCAN on three strongly magnetic metals, the net moment's fall with pressure was within 12% of the measured one in two of them, but three times too small in YFe₂, and in 29 crystals whose d ln m/d ln V was 1 or more, another meta-GGA found no magnetic order in half, and typically differed by a factor of two in the rest."}, "notes": ["The values leave out spin–orbit coupling.", "The remaining notes are on the crystal's structure and ground state.", "r²SCAN can give a metal moments that are too large, or that the real one lacks, and can choose the wrong order."], "structure": {"cell": {"a": 3.917, "c": 7.724}, "sites": [["Ni", "1a", 0, 0, 0], ["Pd", "1c", 0.5, 0.5, 0], ["Pd", "1d", 0.5, 0.5, 0.5], ["Pd", "4i", 0, 0.5, 0.2369], ["Au", "1b", 0, 0, 0.5]], "relaxed_in": "r²SCAN", "starting_structure": "a calculated one from the Alexandria database"}, "values": {"log_moment_slope_with_log_volume": 0.7, "hydrostatic_bulk_modulus_GPa": 179}, "ground_state": {"method": "r²SCAN", "program": "dft", "energy_above_hull_meV_per_atom": 23, "magnetic_order": "ferromagnetic"}, "notes_on_the_results": {"notes": ["With 2% less and more volume (steps of 0.02 in ln V), and the shape and atoms relaxed, in the same magnetic order, the pressure changes by +3.78 and −3.39 GPa, which is a bulk modulus of 179 GPa. Each 1% of volume changes a by 0.33% and c by 0.34%.", "The integral of the spin density's size, which is 0.42 μB per atom, changes by −1.53% when squeezed and by +1.28% when stretched, so d ln m/d ln V is 0.70. The net moment changes by −0.038 and +0.030 μB per formula unit."]}, "run_times": {"this_property": ["r²SCAN relaxation in a fixed cell, 7 runs (8 atoms, 810 k-points, spin-polarised): from 24 s (1 step) to 1.8 min (2 steps) on 16 vCPUs, summing to 6.0 min."]}}